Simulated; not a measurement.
{"formula": "C5H6N2", "space_group": "P2_12_12_1", "property": "band gap", "method": {"name": "HSE06, without phonons or spin–orbit coupling, but for the values that name the coupling", "program": "dft", "known_error": "In our tests on crystals of molecules or rare-gas atoms, HSE06's gap was 2 to 4.6 eV narrower than our G₀W₀'s and 3.8 narrower than one measured band gap, though 0.3 above one edge of absorption."}, "notes": ["HSE06's band edges were sought on its k-mesh, at points where the ground state's bands lie at or near their edges, and where its own levels pointed to a narrower gap. So a place that symmetry doesn't fix is usually taken from those bands, and is only rough.", "Coordinates of k are in the reciprocal axes of the conventional cell."], "values": {"band_gap_eV": 4.61, "gap_type": "direct", "valence_top_at": "near k = (0.39, 0.24, 0)", "conduction_bottom_at": "near k = (0.39, 0.24, 0)", "least_direct_gap_eV": 4.61, "band_gap_with_spin_orbit_eV": 4.6}, "structure": {"cell": {"a": 5.385, "b": 7.012, "c": 11.877}, "sites": [["C", "4a", 0.0238, 0.0422, 0.0309], ["C", "4a", 0.062, 0.6375, 0.372], ["C", "4a", 0.0777, 0.1301, 0.2255], ["C", "4a", 0.126, 0.0548, 0.6432], ["C", "4a", 0.2506, 0.9432, 0.0415], ["H", "4a", 0.0102, 0.5011, 0.639], ["H", "4a", 0.0474, 0.6326, 0.8478], ["H", "4a", 0.0111, 0.2044, 0.3], ["H", "4a", 0.173, 0.135, 0.4709], ["H", "4a", 0.2348, 0.7167, 0.3731], ["H", "4a", 0.2517, 0.6283, 0.5754], ["N", "4a", 0.1026, 0.5423, 0.5671], ["N", "4a", 0.2054, 0.9626, 0.7355]], "relaxed_in": "r²SCAN+rVV10", "starting_structure": "a measured one from the Crystallography Open Database"}, "ground_state": {"method": "r²SCAN+rVV10", "program": "dft", "energy_above_hull_meV_per_atom": 154, "band_gap_eV": 3.78, "magnetic_order": "none"}, "notes_on_the_results": {"notes": ["The valence bands are as high at the zone-boundary point k = (0.5, 0.5, 0), to within 0.01 eV.", "The gap with spin–orbit coupling is HSE06's, less the 0.01 eV that the coupling takes from the gap in r²SCAN on this structure.", "The remaining notes are on the crystal's structure and ground state.", "Its volume ends 6% smaller than in the measured structure from which it began. The calculation leaves out thermal and zero-point expansion."]}, "run_times": {"this_property": ["HSE06 single point with band energies (52 atoms, 18 k-points, bands at 7 k-points): 41 s on 16 vCPUs (AMD EPYC).", "r²SCAN single point (52 atoms, 24 k-points): 18 s on 4 vCPUs (AMD EPYC).", "r²SCAN single point (52 atoms, 108 k-points): 18 s on 16 vCPUs (AMD EPYC).", "r²SCAN single point with band energies, 3 runs (52 atoms, 24 k-points): from 17 s (bands at 37 k-points) to 19 s (bands at 62 k-points) on 16 vCPUs (AMD EPYC), summing to 53 s.", "r²SCAN+SOC single point with band energies (52 atoms, 24 k-points, with a search for the band edges over many further k-points): 98 s on 16 vCPUs (AMD EPYC).", "Together these used 57 vCPU-minutes.", "Of these, the runs added for a study of the band edges with spin–orbit coupling (methods run: r²SCAN, r²SCAN+SOC) used 46 vCPU-minutes.", "A calculation may also rest on runs that weren't added for it."]}}